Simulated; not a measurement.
{"material": "amorphous SiO₂/largely crystalline HfO₂ with an oxide layer of 75% V and 25% Tc", "family": "dipole layers between amorphous silica and largely crystalline hafnia", "design": {"dopant": "Tc", "codopant": "V", "share": 75}, "added_cations_1e14_per_cm2": {"Tc": 1.81, "V": 5.44}, "method": "Learned potentials made this structure. NEP89 quenched the two films, and PET-MAD relaxed them, and then, with every mass set to 25 u, melted the middle of the stack at 5000 K, held it at 3200 K for 4.5 ps, cooled it to 1400 K in 9 ps and then to 100 K, and relaxed it. r²SCAN at 500 eV (PAW, Γ point, dipole correction) then relaxed it for up to 12 steps, towards 0.12 eV/Å. Atoms tagged 0 stayed where the potentials put them, and those tagged 2 moved as one body. The undoped stacks' and crystalline oxides' values were calculated beforehand in the DFT code, with the same PAW files. A threshold shift is the vacuum step of a blank, which is the same stack with a layer of HfO₂, less this stack's. In trials with Tc alone, no chain of bonds joined the silica to the hafnia in 8 of 11 cells. The shift of such a cell is that of two separate faces with the oxide between them, and not of a bonded gate stack.", "check_against_measurements": "This method missed its check: for six elements, differences between mean shifts were 0.32 V off, where 0.25 was allowed and predicting no change gives 0.44. That supports a large change's direction, and not its size. The other quantities are unchecked. No measured shift was compared for Tc. No measured shift was compared for V.", "limits": "There is no silicon channel, gate metal or fixed charge, and the layer was put at the interface by hand. The potentials have no explicit long-range electrostatics. PET-MAD's energies favour large dipoles more than r²SCAN's do, so it probably exaggerates differences between layers. The slab's free faces can set its gap. The melt's height is fixed by an assumed volume for each oxide, which the added thickness mostly repeats.", "note": "This is one small glass. Its step scatters from glass to glass by 0.6 to 1.2 V, depending on the layer, so only the mean of many is a prediction. A state's shares are as the DFT code divides it among the atoms, and another division would give other shares.", "zero_of_the_shifts": "The blank only adds HfO₂ to HfO₂, which should shift nothing, yet its vacuum step lies 0.26 ± 0.05 V from that of the stack with no layer, for an unknown cause. So the zero of these shifts is unsure by about that much, and those from the blank were mostly more negative than the measured ones. This layer's mean shift is negative from the blank and positive from the stack with no layer, so the calculation doesn't show which way it moves a threshold.", "r2SCAN": {"vacuum_step_hafnia_less_silica_eV": -3.075, "slab_gap_eV": 0.295, "highest_filled_state_shares": {"O": 0.96, "Si": 0.03, "Hf": 0.01, "Tc": 0.0, "V": 0.0}, "lowest_empty_state_shares": {"O": 0.46, "Si": 0.0, "Hf": 0.04, "Tc": 0.5, "V": 0.0}, "threshold_shift_V": 1.395, "largest_force_left_eV_per_angstrom": 0.257, "dopants": {"Tc": {"effective_coordination_number": 4.13, "oxygen_bond_angstrom": 1.754, "share_of_its_oxygens_on_Si": 0.0, "share_of_its_oxygens_on_Hf": 0.67}, "V": {"effective_coordination_number": 3.68, "oxygen_bond_angstrom": 1.703, "share_of_its_oxygens_on_Si": 0.15, "share_of_its_oxygens_on_Hf": 0.45}}, "Si_O_Si_bridges": 45, "oxygens_on_one_Si": 6, "O_O_bonds": 0}, "structure_from_the_learned_potentials": {"cell_angstrom": [10.5, 10.5, 31.0], "elements": "O O Si O O Si O Si Si O O O Si O O O O O O O O O O Si O O O O O Si Si O Si Si O O O O Si O O O O Si Si O Si Si Si O O Si Si O Si O O O Si O O O Si O Si O O Si O O O Si O O Hf O O O Hf O Hf O O O O O O Hf O O Hf O O O O O Hf O Hf O Hf O Hf O Hf Hf O Hf Hf Hf O Hf O O Hf O O Hf O Hf O Hf O O O O O O O O Hf Hf O Hf O O O O Hf O Hf O O O O O Tc O O V O Tc O O O V O V V O O O V O O O O O O O O O V O", "tags": "101110010000011110111100011001100101111000100010100000101101001000011010121221211211122112111121122211222212222121212122112212211112111222211212111111111111111111111111111111", "positions_angstrom": [[3.144, 6.073, 19.974], [4.267, 9.809, 8.96], [1.913, 1.253, 11.868], [10.162, 3.965, 13.388], [0.513, 2.062, 11.75], [1.011, 0.326, 6.913], [6.202, 9.382, 7.04], [7.304, 10.291, 11.702], [4.406, 6.244, 7.382], [1.91, 1.123, 5.812], [3.037, 5.492, 7.773], [6.726, 3.792, 5.352], [10.164, 8.204, 6.8], [1.111, 6.402, 10.143], [7.198, 0.187, 13.243], [1.489, 10.312, 12.476], [8.361, 2.773, 11.837], [7.624, 4.59, 7.77], [2.397, 8.872, 10.534], [8.234, 8.931, 15.28], [3.011, 1.857, 12.868], [2.578, 0.973, 10.39], [8.337, 10.475, 8.031], [10.288, 6.881, 9.342], [7.386, 8.302, 9.079], [1.986, 3.998, 9.549], [8.742, 9.882, 10.952], [5.408, 3.419, 7.634], [9.9, 5.67, 8.336], [2.237, 8.919, 12.166], [3.883, 8.977, 14.534], [10.489, 1.35, 7.619], [3.357, 1.663, 6.338], [1.229, 4.871, 10.694], [8.288, 2.269, 6.699], [10.2, 4.318, 10.798], [1.868, 4.744, 12.19], [2.667, 8.046, 15.11], [8.09, 8.413, 10.526], [9.252, 4.658, 5.848], [2.946, 2.609, 7.62], [0.332, 9.541, 6.187], [3.709, 8.855, 12.899], [2.288, 4.052, 7.948], [7.985, 3.82, 6.38], [8.599, 2.178, 9.334], [7.507, 2.419, 10.507], [4.647, 9.438, 7.419], [2.762, 10.115, 9.525], [0.233, 6.815, 6.166], [1.908, 10.267, 8.137], [6.268, 4.406, 8.624], [8.918, 1.454, 7.937], [4.84, 5.424, 6.016], [1.182, 4.484, 13.702], [10.433, 8.205, 8.415], [1.276, 7.821, 12.885], [6.53, 3.655, 10.035], [7.622, 9.087, 7.694], [9.17, 7.213, 10.506], [4.16, 0.255, 6.566], [5.475, 5.844, 8.59], [9.908, 3.231, 11.972], [4.175, 7.852, 7.172], [10.364, 5.351, 6.804], [8.543, 8.26, 6.641], [1.026, 4.237, 6.947], [1.298, 7.442, 14.481], [9.18, 4.685, 18.672], [4.233, 2.712, 5.422], [6.685, 1.05, 10.846], [5.255, 3.833, 6.038], [8.271, 4.684, 21.346], [6.752, 0.841, 25.587], [7.079, 2.533, 21.548], [6.755, 4.34, 25.597], [1.501, 0.839, 25.588], [0.385, 4.301, 22.038], [2.796, 9.581, 25.219], [9.892, 10.06, 17.092], [6.846, 6.127, 21.574], [9.522, 2.589, 23.828], [8.143, 0.74, 21.649], [5.687, 2.653, 20.148], [4.339, 4.202, 18.126], [9.194, 7.841, 25.64], [6.8, 6.087, 23.636], [4.404, 4.396, 20.229], [5.709, 4.35, 22.004], [6.797, 9.591, 23.63], [1.785, 6.098, 21.521], [2.924, 7.858, 21.683], [8.861, 2.638, 20.419], [0.456, 1.405, 18.385], [6.801, 2.597, 23.634], [5.226, 8.32, 15.218], [1.811, 2.611, 21.573], [1.549, 6.085, 23.636], [2.799, 2.585, 25.221], [6.753, 7.842, 25.589], [7.092, 9.478, 21.465], [0.391, 0.932, 21.804], [8.048, 9.587, 25.214], [4.269, 9.583, 23.828], [0.135, 0.839, 24.114], [8.049, 2.587, 25.218], [2.479, 1.73, 17.044], [8.049, 6.088, 25.221], [2.798, 6.082, 25.223], [0.134, 7.838, 24.115], [3.942, 7.835, 25.646], [3.069, 1.858, 14.859], [3.947, 4.333, 25.648], [5.702, 9.531, 20.078], [5.383, 7.835, 24.118], [9.199, 0.958, 14.865], [4.271, 6.085, 23.835], [9.555, 0.686, 20.071], [1.501, 7.834, 25.591], [0.138, 4.338, 24.118], [3.231, 9.634, 19.929], [1.841, 9.62, 21.474], [9.194, 0.835, 25.639], [9.52, 9.589, 23.822], [5.679, 6.051, 19.977], [3.942, 0.83, 25.641], [1.551, 2.595, 23.634], [4.57, 3.095, 15.579], [0.706, 3.214, 19.918], [5.682, 0.838, 21.965], [4.328, 7.848, 20.119], [5.388, 4.337, 24.122], [2.977, 4.291, 21.727], [4.507, 0.759, 20.238], [1.195, 5.851, 14.536], [4.274, 2.587, 23.834], [1.547, 9.586, 23.632], [9.197, 4.336, 25.642], [5.383, 0.835, 24.116], [2.972, 0.908, 21.698], [9.783, 7.941, 20.041], [1.504, 4.338, 25.596], [8.184, 7.6, 21.348], [9.522, 6.088, 23.832], [6.798, 8.706, 11.525], [6.78, 0.708, 16.096], [0.958, 0.183, 16.954], [0.138, 8.001, 15.462], [3.871, 0.015, 14.96], [5.274, 4.09, 16.757], [7.048, 7.847, 17.256], [9.703, 4.315, 20.188], [5.594, 5.714, 16.256], [4.493, 7.748, 18.015], [0.481, 9.589, 19.959], [1.862, 2.724, 18.338], [1.253, 0.542, 15.29], [7.908, 0.049, 14.86], [9.13, 7.678, 16.374], [8.733, 6.236, 15.904], [5.184, 0.969, 18.245], [5.63, 7.815, 21.971], [6.662, 1.475, 17.625], [1.606, 4.14, 17.718], [7.976, 1.15, 18.584], [1.983, 9.47, 17.44], [1.881, 3.421, 14.652], [3.087, 2.557, 19.734], [0.19, 6.016, 20.214], [8.475, 9.514, 19.917], [9.603, 7.545, 18.094], [6.703, 3.25, 17.306], [5.562, 7.466, 16.733], [0.428, 7.888, 21.933]]}, "structure_after_r2SCAN": {"cell_angstrom": [10.5, 10.5, 31.0], "elements": "O O Si O O Si O Si Si O O O Si O O O O O O O O O O Si O O O O O Si Si O Si Si O O O O Si O O O O Si Si O Si Si Si O O Si Si O Si O O O Si O O O Si O Si O O Si O O O Si O O Hf O O O Hf O Hf O O O O O O Hf O O Hf O O O O O Hf O Hf O Hf O Hf O Hf Hf O Hf Hf Hf O Hf O O Hf O O Hf O Hf O Hf O O O O O O O O Hf Hf O Hf O O O O Hf O Hf O O O O O Tc O O V O Tc O O O V O V V O O O V O O O O O O O O O V O", "tags": "101110010000011110111100011001100101111000100010100000101101001000011010121221211211122112111121122211222212222121212122112212211112111222211212111111111111111111111111111111", "positions_angstrom": [[3.5, 6.451, 19.706], [4.267, 9.809, 8.96], [1.969, 1.33, 11.795], [10.241, 3.991, 13.406], [0.566, 2.126, 11.727], [1.011, 0.326, 6.913], [6.202, 9.382, 7.04], [7.267, 10.295, 11.668], [4.406, 6.244, 7.382], [1.91, 1.123, 5.812], [3.037, 5.492, 7.773], [6.726, 3.792, 5.352], [10.164, 8.204, 6.8], [1.132, 6.435, 10.124], [7.118, 0.161, 13.235], [1.593, 10.406, 12.474], [8.402, 2.794, 11.839], [7.624, 4.59, 7.77], [2.377, 8.917, 10.499], [8.5, 8.93, 14.98], [3.118, 1.99, 12.713], [2.603, 1.017, 10.328], [8.337, 10.475, 8.031], [10.288, 6.881, 9.342], [7.386, 8.302, 9.079], [1.984, 4.002, 9.552], [8.725, 9.892, 10.968], [5.408, 3.419, 7.634], [9.9, 5.67, 8.336], [2.314, 9.011, 12.114], [4.041, 9.125, 14.39], [10.489, 1.35, 7.619], [3.357, 1.663, 6.338], [1.249, 4.91, 10.672], [8.288, 2.269, 6.699], [10.215, 4.38, 10.826], [1.909, 4.82, 12.165], [2.942, 8.074, 15.01], [8.086, 8.418, 10.521], [9.252, 4.658, 5.848], [2.946, 2.609, 7.62], [0.332, 9.541, 6.187], [3.823, 8.996, 12.775], [2.288, 4.052, 7.948], [7.985, 3.82, 6.38], [8.599, 2.178, 9.334], [7.527, 2.444, 10.51], [4.647, 9.438, 7.419], [2.77, 10.143, 9.492], [0.233, 6.815, 6.166], [1.908, 10.267, 8.137], [6.268, 4.406, 8.624], [8.918, 1.454, 7.937], [4.84, 5.424, 6.016], [1.256, 4.562, 13.67], [10.433, 8.205, 8.415], [1.419, 7.896, 12.872], [6.548, 3.675, 10.047], [7.622, 9.087, 7.694], [9.177, 7.226, 10.518], [4.16, 0.255, 6.566], [5.475, 5.844, 8.59], [9.944, 3.271, 11.978], [4.175, 7.852, 7.172], [10.364, 5.351, 6.804], [8.543, 8.26, 6.641], [1.026, 4.237, 6.947], [1.518, 7.508, 14.449], [9.691, 4.781, 18.233], [4.233, 2.712, 5.422], [6.681, 1.086, 10.854], [5.255, 3.833, 6.038], [8.845, 5.576, 20.69], [7.171, 1.238, 25.33], [7.367, 2.848, 21.298], [7.174, 4.737, 25.34], [1.92, 1.236, 25.33], [0.836, 4.749, 21.768], [3.215, 9.978, 24.961], [10.005, 10.37, 16.811], [7.199, 6.595, 21.317], [9.941, 2.986, 23.57], [8.527, 1.138, 21.462], [5.984, 3.028, 19.893], [4.711, 4.512, 17.861], [9.613, 8.238, 25.382], [7.219, 6.484, 23.378], [4.803, 4.796, 19.91], [6.266, 4.735, 21.712], [7.216, 9.988, 23.372], [2.194, 6.479, 21.265], [3.313, 8.259, 21.412], [9.243, 3.217, 20.446], [0.703, 1.737, 18.137], [7.22, 2.994, 23.376], [5.484, 8.574, 14.99], [2.225, 3.001, 21.321], [1.968, 6.482, 23.378], [3.218, 2.982, 24.964], [7.172, 8.239, 25.331], [7.442, 9.908, 21.198], [0.788, 1.363, 21.586], [8.467, 9.984, 24.956], [4.688, 9.98, 23.57], [0.554, 1.236, 23.856], [8.468, 2.984, 24.96], [2.819, 1.907, 16.86], [8.468, 6.484, 24.963], [3.217, 6.479, 24.965], [0.553, 8.234, 23.857], [4.361, 8.232, 25.388], [3.306, 2.041, 14.659], [4.366, 4.73, 25.39], [6.048, 9.913, 19.79], [5.802, 8.232, 23.86], [9.538, 0.789, 14.141], [4.69, 6.482, 23.577], [9.913, 1.171, 19.904], [1.92, 8.231, 25.333], [0.557, 4.735, 23.86], [3.559, 10.027, 19.628], [2.229, 10.016, 21.208], [9.612, 1.232, 25.381], [9.939, 9.986, 23.565], [6.033, 6.467, 19.724], [4.36, 1.226, 25.383], [1.97, 2.992, 23.377], [4.816, 3.34, 15.308], [1.054, 3.523, 19.668], [6.056, 1.205, 21.678], [4.671, 8.246, 19.813], [5.807, 4.734, 23.864], [3.438, 4.655, 21.456], [4.846, 1.132, 19.917], [1.297, 5.931, 14.52], [4.693, 2.984, 23.577], [1.966, 9.983, 23.374], [9.616, 4.733, 25.384], [5.802, 1.232, 23.858], [3.368, 1.28, 21.451], [10.091, 8.389, 19.824], [1.923, 4.734, 25.338], [8.542, 8.101, 21.172], [9.94, 6.485, 23.574], [6.769, 8.717, 11.498], [7.465, 0.947, 16.026], [1.092, 0.455, 16.747], [0.418, 8.166, 15.448], [3.972, 0.15, 14.856], [5.564, 4.356, 16.426], [7.324, 8.033, 17.011], [10.184, 4.79, 19.816], [5.841, 5.972, 15.905], [4.769, 8.048, 17.742], [0.804, 10.019, 19.765], [2.202, 2.971, 18.056], [1.384, 0.881, 15.114], [8.212, 0.07, 14.604], [9.351, 7.82, 16.222], [9.043, 6.342, 15.809], [5.581, 1.355, 17.945], [6.002, 8.23, 21.716], [7.098, 1.854, 17.41], [1.999, 4.383, 17.402], [8.297, 1.736, 18.582], [2.102, 9.718, 17.208], [2.038, 3.533, 14.6], [3.413, 2.878, 19.464], [0.699, 6.348, 19.775], [8.838, 9.98, 19.668], [9.778, 7.818, 17.984], [7.052, 3.568, 16.901], [5.831, 7.702, 16.465], [0.813, 8.189, 21.646]]}, "run_times": ["melt and quench of 2 cells with the learned potential PET-MAD, 64 runs (174 atoms): 2,580 to 5,944 s each on 4 vCPUs (AMD EPYC, Intel Xeon).", "r²SCAN relaxation, 127 runs (174 atoms): 127 to 1,290 s each on 16 vCPUs (AMD EPYC, Intel Xeon).", "HSE06 single point, 4 runs (174 atoms): 1,443 to 2,003 s each on 16 vCPUs (Intel Xeon)."]}